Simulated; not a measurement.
{"title": "Pt dissolved in ε-TaN", "series": ["Guests in ε-TaN, between the sites", "Guests in ε-TaN, on the N site", "Guests in ε-TaN, on the Ta site", "Pt in conducting nitrides, between the sites", "Pt in conducting nitrides, on a metal's site", "Pt in conducting nitrides, on a non-metal's site"], "method": "Plane-wave PAW DFT in our DFT code, in a neutral periodic cell of the ideal crystal, of fixed size, at 0 K, with no zero-point energy or spin–orbit coupling. The learned potentials PET-MAD-S 1.6 and PET-OMat-S 1.0 proposed starting structures, and give none of the values. r²SCAN relaxed them with quicker settings: a 2×2×2 k-mesh, a smearing of 0.2 eV, coarser grids, larger cores for a host's late metals, and plane waves that fade out around 390 eV. r²SCAN's energies are single points at those structures, on a 5×4×4 mesh (interpolated from a coarser one) with that cutoff at 570 eV and a search for lower electronic and magnetic states, and are extrapolated from a smearing of 0.1 eV to none. PBEsol, RPBE and optB86b-vdW gave single points on the coarse mesh, with spin only where r²SCAN has moments and with those structures stretched to each one's own lattice, and take r²SCAN's correction for the mesh. Tantalum has 13 valence electrons.", "definitions": "A solution energy is that of putting one guest atom in the crystal, and is positive where that costs energy. The guest comes from face-centred cubic Pt. A removed host atom goes to a reservoir at either of two limits. Each is where the host meets that pure element (body-centred cubic Ta; N₂ gas) or, if that comes first, where the other element's vacancies cost nothing. Each method has its own limits, which are named as in r²SCAN. These are outer bounds, which ignore antisites, the host's other compounds and any that the guest would form. A relaxation volume is by how much the defect would swell the crystal at a fixed shape (which the bulk modulus also assumes), from the cell's pressure. The strain energy is roughly what that swelling would take off the solution energy, and hasn't been taken off. A route's highest saddle includes the making of any vacancy, and so is its activation energy in equilibrium, along its easiest direction. Routes and sites that aren't listed aren't compared, and may be lower.", "known_errors": "These solution energies haven't been checked against measurements. Interstitials' barriers in compounds haven't been checked against measurements. In compounds, activation energies were on average 51% off the measured ones, and 9 of 10 were too high. That misses our mark for the values. In tests, a final mesh 1.6 times as dense moved 9 solution energies by 0.03 eV on average (0.9% of their size, and 0.06 eV at most). Cells of twice the size moved 15 solution energies by 0.05 eV on average (1.4% of their size, and 0.19 eV at most). VASP in our DFT code's place moved 9 solution energies by 0.01 eV on average (0.3% of their size, and 0.03 eV at most).", "doubts": ["Some of these results are doubtful; see the notes after them."], "host": {"name": "ε-TaN", "structure": "the hexagonal ε phase", "space_group": "P-62m (189)", "r²SCAN lattice constants, Å": [5.201, 5.201, 2.909], "r²SCAN bulk modulus, GPa": 324, "supercell": "270 sites, at least 14.55 Å from their images", "formation energy, eV per atom": {"r²SCAN": -1.35, "PBEsol": -1.34, "RPBE": -0.98, "optB86b-vdW": -1.34}, "r²SCAN mean Bader charges, e": {"Ta": 1.72, "N": -1.72}, "r²SCAN chemical potentials, in eV from the pure elements'": {"Ta-rich": {"Ta": 0.0, "N": -2.7}, "N-rich": {"Ta": -2.7, "N": 0.0}}}, "sites": {"on the Ta site": {"solution energy, eV": {"against pure Ta": {"r²SCAN": 4.27, "PBEsol": 4.05, "RPBE": 3.81, "optB86b-vdW": 4.04}, "Ta-rich": {"r²SCAN": 4.27, "PBEsol": 4.05, "RPBE": 3.81, "optB86b-vdW": 4.04}, "N-rich": {"r²SCAN": 1.57, "PBEsol": 1.36, "RPBE": 1.84, "optB86b-vdW": 1.36}}, "agreement": "r²SCAN, PBEsol, RPBE and optB86b-vdW put its value against pure Ta from 3.81 to 4.27 eV, a spread of 11% of r²SCAN's value.", "in r²SCAN": {"guest's nearest atoms' distances, Å": {"N": [2.0, 2.0]}, "guest's Bader charge, e": -0.34, "guest's Bader volume, Å³": 18.8, "guest's moment, μB": 0.0, "relaxation volume, Å³": 2.6, "those distances in the perfect crystal, Å": {"N": [2.04, 2.04, 2.04]}, "guest's distance from the site, Å": 0.6, "largest move of a host atom, Å": 0.19, "strain energy of the fixed cell, eV": 0.0, "atoms around the guest (x y z from it, Å)": "N -0.46 -1.95 0.00; N -0.46 1.95 0.00; N -2.67 0.00 0.00; N 2.77 0.00 0.00; Ta -2.01 -1.51 1.44; Ta -2.01 -1.51 -1.44; Ta -2.01 1.51 1.44; Ta -2.01 1.51 -1.44; Ta 0.60 0.00 2.90; Ta 0.60 0.00 -2.90; N -0.42 -1.77 2.88; N -0.42 1.77 2.88; N -0.42 -1.77 -2.88; N -0.42 1.77 -2.88; Ta 0.61 -3.04 1.45; Ta 0.61 -3.04 -1.46; Ta 0.61 3.04 1.45; Ta 0.61 3.04 -1.46; N 2.18 -2.73 0.00; N 2.18 2.74 0.00", "each Wyckoff site's energy over the lowest, with the quicker settings, eV": [["1a", 0.0], ["2d", 1.45]]}}, "on the N site": {"solution energy, eV": {"against pure N": {"r²SCAN": 7.94, "PBEsol": 7.8, "RPBE": 6.83, "optB86b-vdW": 7.71}, "Ta-rich": {"r²SCAN": 5.25, "PBEsol": 5.11, "RPBE": 4.86, "optB86b-vdW": 5.03}, "N-rich": {"r²SCAN": 7.94, "PBEsol": 7.8, "RPBE": 6.83, "optB86b-vdW": 7.71}}, "agreement": "r²SCAN, PBEsol, RPBE and optB86b-vdW put its value against pure N from 6.83 to 7.94 eV, a spread of 14% of r²SCAN's value.", "in r²SCAN": {"guest's nearest atoms' distances, Å": {"Ta": [2.29, 2.5, 2.5, 2.5, 2.5], "N": [2.82, 2.82]}, "guest's Bader charge, e": -1.5, "guest's Bader volume, Å³": 19.5, "guest's moment, μB": 0.0, "relaxation volume, Å³": 16.8, "those distances in the perfect crystal, Å": {"Ta": [2.04, 2.16, 2.16, 2.16, 2.16]}, "guest's distance from the site, Å": 0.5, "largest move of a host atom, Å": 0.76, "strain energy of the fixed cell, eV": 0.09, "atoms around the guest (x y z from it, Å)": "Ta 1.15 -1.99 0.00; Ta -1.98 0.17 1.52; Ta -1.98 0.17 -1.52; Ta 0.84 1.80 -1.52; Ta 0.84 1.80 1.52; N 2.41 1.46 0.00; N -2.47 -1.35 0.00; N -0.27 0.47 -2.95; N -0.27 0.47 2.95; N 0.24 3.22 0.00; N -2.91 1.40 0.00; Ta 0.76 -1.31 -2.87; Ta 0.76 -1.31 2.87; N 3.07 -1.37 0.00; N -0.35 -3.34 0.00"}}, "added, as an interstitial": {"solution energy, eV": {"r²SCAN": 7.78, "PBEsol": 7.65, "RPBE": 7.26, "optB86b-vdW": 7.49}, "agreement": "r²SCAN, PBEsol, RPBE and optB86b-vdW put it from 7.26 to 7.78 eV, a spread of 7% of r²SCAN's value.", "in r²SCAN": {"form": "The guest is on a site of N, 0.44 Å from its centre. Empty or shared site: Ta (1.6 Å from the guest). An atom of N (2.1 Å from the guest) lies off the sites, 2.05 Å from an atom of Ta. An atom of Ta (2.3 Å from the guest) lies off the sites, 2.02 Å from an atom of N.", "guest's nearest atoms' distances, Å": {"N": [2.15, 2.74], "Ta": [2.35, 2.41, 2.48, 2.52, 2.54]}, "guest's Bader charge, e": -1.21, "guest's Bader volume, Å³": 18.2, "guest's moment, μB": 0.0, "relaxation volume, Å³": 22.0, "atoms around the guest (x y z from it, Å)": "N -0.48 -1.48 -1.47; Ta 1.03 -2.10 -0.21; Ta 0.83 1.76 1.42; Ta -2.04 0.05 1.41; Ta 0.82 1.71 -1.66; Ta -1.94 0.05 -1.63; N 2.38 1.36 -0.15; N -0.32 0.36 2.84; N -2.54 -1.47 -0.09; N -0.25 0.39 -3.10; N 0.22 3.13 -0.14; Ta 0.71 -1.43 2.73; N -2.93 1.27 -0.13; N 2.96 -1.50 -0.14", "strain energy of the fixed cell, eV": 0.16}}}, "compared": {"Ta-rich": {"lowest of these sites": {"r²SCAN": "Ta site", "PBEsol": "Ta site", "RPBE": "Ta site", "optB86b-vdW": "Ta site"}, "each route's highest saddle over the guest on its lowest site, eV": {"as an interstitial": {"r²SCAN": 6.74, "PBEsol": 6.67, "RPBE": 6.44, "optB86b-vdW": 6.52}, "by Ta vacancies": {"r²SCAN": 6.27, "PBEsol": 6.63, "RPBE": 5.51, "optB86b-vdW": 6.36}}, "lowest of these routes": {"r²SCAN": "by Ta vacancies", "PBEsol": "by Ta vacancies", "RPBE": "by Ta vacancies", "optB86b-vdW": "by Ta vacancies"}}, "N-rich": {"lowest of these sites": {"r²SCAN": "Ta site", "PBEsol": "Ta site", "RPBE": "Ta site", "optB86b-vdW": "Ta site"}, "each route's highest saddle over the guest on its lowest site, or in a pair with a vacancy where that lies lower, eV": {"as an interstitial": {"r²SCAN": 9.47, "PBEsol": 9.36, "RPBE": 8.4, "optB86b-vdW": 9.2}, "by Ta vacancies": {"r²SCAN": 3.6, "PBEsol": 3.94, "RPBE": 3.54, "optB86b-vdW": 3.68}}, "such a pair's depth under the lowest site, with its vacancy paid for and with no clusters, eV": {"on Ta sites": {"r²SCAN": 0.03, "PBEsol": -0.28, "RPBE": -0.21, "optB86b-vdW": -0.11}}, "lowest of these routes": {"r²SCAN": "by Ta vacancies", "PBEsol": "by Ta vacancies", "RPBE": "by Ta vacancies", "optB86b-vdW": "by Ta vacancies"}}}, "notes_on_the_results": {"doubts": ["The route as an interstitial has doubts, which its own record lists.", "The route by Ta vacancies has doubts, which its own record lists."]}, "run_times": ["r²SCAN relaxation of the perfect supercell, in our DFT code (270 atoms): 568 s on 16 vCPUs (AMD EPYC).", "r²SCAN single points at the full cutoff, on the fine mesh with a search for lower electronic states, and on the coarse mesh, in our DFT code, 8 runs (270 to 271 atoms): 78 to 108 s each on one H100.", "single points in PBEsol, RPBE, optB86b-vdW, in our DFT code, 3 runs (270 atoms): 798 to 3,895 s each on 16 vCPUs (Intel Xeon).", "relaxations of a reference crystal or molecule in each functional, in our DFT code, 8 runs (1 to 6 atoms): 7 to 68 s each on 8 vCPUs (AMD EPYC, Intel Xeon).", "a search for single sites' forms with the learned potential PET-OMat-S 1.0, which only proposes structures, 2 runs (270 atoms): 219 to 498 s each on 4 vCPUs (AMD EPYC).", "r²SCAN relaxations of one site, in our DFT code, 2 runs (270 atoms): 525 to 6,329 s each on 8 vCPUs (AMD EPYC, Intel Xeon).", "a search for forms and paths with the learned potential PET-OMat-S 1.0, which only proposes structures (271 atoms): 10,988 s on 8 vCPUs (Intel Xeon).", "a stretch of the search for the lowest path, which is many r²SCAN relaxations and elastic bands, in our DFT code, 7 runs (271 atoms): 2,875 to 6,812 s each on 16 vCPUs (AMD EPYC, Intel Xeon).", "a stretch of the search for the lowest path, which is many r²SCAN relaxations and elastic bands, in our DFT code (271 atoms): 1,620 s on one H100.", "single points in PBEsol, RPBE, optB86b-vdW, in our DFT code (271 atoms): 101 s on one H100."]}